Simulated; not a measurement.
{"formula": "C3H4FeO5", "space_group": "Pc", "property": "refractive index and optical absorption", "method": {"name": "r²SCAN+U+rVV10 by independent particles, moved to HSE06's gap, without excitons, local fields, phonons or spin–orbit coupling", "program": "dft", "known_error": "We have no test on magnets, and in our tests on 54 other crystals with direct gaps over 1.2 eV, it missed the refractive index measured below the gap by 3% on average."}, "notes": ["In a magnet one shift for all transitions is crude, and those within an ion's own shell, which colour many such crystals, are missing. Local fields would lower the index and the absorption most for light polarised perpendicular to its layers. In our tests on four layered semiconductors, that index less the one within the layers was 0.2 to 0.6 too high, so a large birefringence may be half the real one, and a small one many times too small or of the wrong sign.", "The onsets share the error of HSE06's gap. In our tests on 44 magnetic insulators of 3d metals, HSE06 missed the measured gap, mostly an edge of absorption, by 0.7 eV on average, and was usually too wide.", "Coordinates of k are in the reciprocal axes of the conventional cell.", "The remaining notes are on the crystal's structure and ground state.", "In our tests on oxides, the gap in r²SCAN with a U missed measured ones by 0.5 eV on average, and was about as often too wide as too narrow.", "r²SCAN+U+rVV10 can choose the wrong magnetic order, or give one to a crystal that really has none."], "caution": "Some of these results are doubtful; see the notes after them.", "structure": {"cell": {"a": 9.255, "b": 6.056, "c": 9.282, "beta": 98.91}, "sites": [["Fe", "2a", 0, 0.2462, 0], ["Fe", "2a", 0.2787, 0.255, 0.5441], ["H", "2a", 0.3795, 0.1034, 0.2084], ["H", "2a", 0.5874, 0.2163, 0.1384], ["H", "2a", 0.5636, -0.0119, 0.4986], ["H", "2a", 0.6116, 0.0703, 0.6832], ["H", "2a", 0.7034, 0.4501, 0.8776], ["H", "2a", 0.6483, 0.4284, 0.5352], ["H", "2a", 0.7327, 0.2623, 0.4141], ["H", "2a", 0.8855, 0.3983, 0.6329], ["C", "2a", 0.0531, 0.1056, 0.2996], ["C", "2a", 0.2269, 0.3943, 0.8279], ["C", "2a", 0.3605, 0.4718, 0.2956], ["C", "2a", 0.5496, 0.0492, 0.1102], ["C", "2a", 0.7302, 0.4262, 0.4626], ["C", "2a", 0.922, 0.0324, 0.725], ["O", "2a", 0.1025, 0.0686, 0.4328], ["O", "2a", 0.1025, 0.2429, 0.2203], ["O", "2a", 0.1765, 0.2589, 0.7326], ["O", "2a", 0.177, 0.4323, 0.9456], ["O", "2a", 0.3958, 0.0332, 0.1181], ["O", "2a", 0.4163, 0.4636, 0.6888], ["O", "2a", 0.4003, 0.3052, 0.373], ["O", "2a", 0.8699, 0.0251, 0.0985], ["O", "2a", 0.8794, 0.1956, 0.7917], ["O", "2a", 0.8718, 0.4808, 0.5418]], "relaxed_in": "r²SCAN+U+rVV10 (U = 2.5 eV on Fe)", "starting_structure": "a measured one from the Crystallography Open Database"}, "values": {"refractive_index_at_long_wavelengths": 1.63, "electronic_permittivity": 2.66, "refractive_index_at_589_nm": 1.66, "refractive_index_at_589_nm_by_polarisation": {"perpendicular to the bc plane": 1.58, "along b": 1.64, "along c": 1.75}, "birefringence_at_long_wavelengths": 0.147, "birefringence_at_589_nm": 0.173, "abbe_number": 24, "onset_of_direct_absorption_at_1_per_μm_eV": 2.93, "onset_above_band_gap_eV": 0.0, "onset_of_direct_absorption_at_10_per_μm_eV": 5.84, "direct_absorption_at_589_nm_per_μm": 0, "efficiency_of_an_ideal_solar_cell_0.5_μm_thick_by_direct_absorption_percent": 3.5}, "ground_state": {"method": "r²SCAN+U+rVV10", "program": "dft", "energy_above_hull_meV_per_atom": 160, "magnetic_order": "antiferromagnetic"}, "notes_on_the_results": {"notes": ["Every transition is moved up by 0.72 eV, which makes the least direct gap 2.93 eV, as in HSE06. That is also its band gap.", "The transition across r²SCAN+U+rVV10's least direct gap, at a point near k = (0, 0.2, 0), is weak: its Kane energy 2|p|²/m is 0.02 eV, as a mean over polarisations. No transition at that point up to 3.0 eV higher has a mean Kane energy of 1 eV.", "Some polarisation reaches 1 per μm at 2.93 eV, but from 3.38 to 4.03 eV none does, and only at 4.11 eV do they all. The first polarisation lies along c and the last at 19° from c, 18° apart. In between, the strongest absorption falls back to 0.00 per μm, at 3.58 eV.", "Up to 10 eV, the mean ε₂, smoothed, has peaks of 0.32 at 3.1 eV, 1.7 at 6.3 eV, 0.98 at 7.6 eV and 2.0 at 9.0 eV.", "Sunlight (AM1.5G) offers 2.3 mA/cm² above the band gap of 2.93 eV, of which a film 500 nm thick on a mirror, with no reflection at its front, absorbs 1.4. With only the radiative loss of a perfect absorber with that gap, a film's efficiency would be 3.5%.", "A weaker band lies below the main absorption, and the onset at 1 per μm may be either's.", "The remaining notes are on the crystal's structure and ground state.", "The crystal's relaxation moved far from the starting structure.", "Its volume ends 5% smaller than in the measured structure from which it began. The calculation leaves out thermal and zero-point expansion."]}, "run_times": {"this_property": ["HSE06 single point with band energies (52 atoms, 18 k-points, bands at 8 k-points, spin-polarised): 6.1 min on 16 vCPUs (AMD EPYC).", "r²SCAN+U+rVV10 single point with independent-particle optics, 2 runs (52 atoms, 72 k-points, spin-polarised): 6.8 min (1 k-point for the optics, 88 empty bands) and 78 min (145 empty bands) on 16 vCPUs (AMD EPYC).", "Together these used 24 vCPU-hours."]}}